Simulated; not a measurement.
{"formula": "Sr2AgAuO4", "space_group": "C2/m", "property": "Seebeck coefficient against doping and temperature", "of": {"carriers": "electrons"}, "method": {"name": "Boltzmann equation at a constant relaxation time, on r²SCAN's bands with spin–orbit coupling", "program": "The DFT code and BoltzTraP2 26.3.1", "known_error": "In our only tests with gaps over 1 eV in r²SCAN, on three oxides and TiCoSb, whose gaps reach 2.2 eV, it fell short of all 14 measured coefficients, typically by a third."}, "notes": ["BoltzTraP2 interpolated the bands from 618 k-points that symmetry leaves distinct, and misses further points near the edges by about 1 meV.", "Each mass is that of one parabolic band with as many electrons and the same conductivity or Seebeck coefficient.", "The values without an axis are for grains of all orientations side by side. In so low a symmetry the axes are the conductivity's principal ones, which are found anew at each doping and temperature.", "While one sign of carrier conducts, the coefficient depends on how the relaxation time changes with energy, and not on its length. The second set of values has scattering in proportion to the density of states, which in doped crystals missed measurements by more, nearly always falling short, and sometimes had the wrong sign.", "Doping only moves the Fermi level in the static crystal's bands, which is crude at 10²¹ per cm³. Phonon drag and polarons are left out, and whether the crystal can be so doped or so heated isn't calculated.", "The remaining notes are on the crystal's structure and ground state.", "r²SCAN puts Cu's and Ag's filled d levels too high, so such a compound's gap is typically 0.8 to 1.5 eV too narrow, and can close."], "caution": "Some of these results are doubtful; see the notes after them.", "structure": {"cell": {"a": 7.261, "b": 9.529, "c": 3.612, "beta": 91.42}, "sites": [["Ag", "2a", 0, 0, 0], ["Sr", "4f", 0.25, 0.25, 0.5], ["Au", "2b", 0, 0.5, 0], ["O", "4g", 0, 0.2855, 0], ["O", "4i", 0.2509, 0, 0.73]], "relaxed_in": "r²SCAN", "starting_structure": "a calculated one, made by putting other elements into a structure from the Materials Project or the Crystallography Open Database and relaxing it with the learned potential PET-OMat"}, "values": {"net_doping_per_cm3": [1e+18, 1e+19, 1e+20, 1e+21], "seebeck_coefficient_microvolt_per_K": {"300 K": [-637, -439, -245, -81], "600 K": [-719, -520, -323, -139], "900 K": [-761, -563, -365, -172]}, "seebeck_coefficient_with_scattering_by_density_of_states_microvolt_per_K": {"300 K": [-603, -406, -217, -57], "600 K": [-686, -488, -292, -110], "900 K": [-729, -531, -334, -144]}, "seebeck_coefficient_by_axis_microvolt_per_K": {"best conducting": {"300 K": [-635, -437, -243, -78], "600 K": [-715, -517, -320, -136], "900 K": [-758, -560, -362, -170]}, "second": {"300 K": [-678, -479, -281, -96], "600 K": [-747, -549, -350, -153], "900 K": [-781, -583, -384, -184]}, "third": {"300 K": [-592, -394, -199, -50], "600 K": [-673, -474, -279, -110], "900 K": [-726, -528, -332, -152]}}, "conductivity_over_relaxation_time_1e18_per_ohm_m_s": {"300 K": [0.021, 0.21, 2.1, 21], "600 K": [0.021, 0.21, 2.1, 21], "900 K": [0.021, 0.21, 2.1, 21]}, "conductivity_over_relaxation_time_by_axis_1e18_per_ohm_m_s": {"best conducting": {"300 K": [0.046, 0.46, 4.6, 45], "600 K": [0.045, 0.45, 4.5, 44], "900 K": [0.044, 0.44, 4.4, 43]}, "second": {"300 K": [0.0099, 0.099, 1.0, 15], "600 K": [0.013, 0.13, 1.3, 15], "900 K": [0.014, 0.14, 1.5, 16]}, "third": {"300 K": [0.0068, 0.067, 0.61, 3.4], "600 K": [0.0046, 0.046, 0.44, 3.3], "900 K": [0.0038, 0.037, 0.37, 3.1]}}, "undoped_seebeck_coefficient_microvolt_per_K": {"900 K": 8}, "undoped_seebeck_coefficient_with_scattering_by_density_of_states_microvolt_per_K": {"900 K": -251}, "undoped_seebeck_coefficient_by_axis_microvolt_per_K": {"best conducting": {"900 K": -493}, "second": {"900 K": 512}, "third": {"900 K": 324}}, "undoped_conductivity_over_relaxation_time_1e18_per_ohm_m_s": {"900 K": 0.00049}, "undoped_conductivity_over_relaxation_time_by_axis_1e18_per_ohm_m_s": {"best conducting": {"900 K": 0.00071}, "second": {"900 K": 0.00062}, "third": {"900 K": 0.00014}}, "undoped_carriers_of_each_sign_per_cm3": {"900 K": 1.2e+16}, "fermi_level_above_the_conduction_band_bottom_eV": {"300 K": [-0.13, -0.07, 0.0, 0.12], "600 K": [-0.31, -0.19, -0.07, 0.1], "900 K": [-0.51, -0.33, -0.15, 0.07]}, "conductivity_mass_in_electron_masses": {"300 K": [1.3, 1.3, 1.4, 1.3], "600 K": [1.3, 1.3, 1.3, 1.3], "900 K": [1.4, 1.4, 1.4, 1.4]}, "seebeck_mass_in_electron_masses": {"300 K": [3.1, 3.0, 3.0, 2.8], "600 K": [2.9, 2.9, 2.8, 2.7], "900 K": [2.7, 2.7, 2.6, 2.5]}, "highest_power_factor_over_relaxation_time_1e10_W_per_m_K2_s": {"300 K": 16, "600 K": 41, "900 K": 61}, "doping_at_that_power_factor_per_cm3": {"300 K": 4e+20, "600 K": 1e+21, "900 K": 1e+21}, "seebeck_coefficient_at_that_power_factor_microvolt_per_K": {"300 K": -146, "600 K": -141, "900 K": -172}, "gap_of_these_bands_eV": 1.73}, "ground_state": {"method": "r²SCAN", "program": "dft", "energy_above_hull_meV_per_atom": 22, "magnetic_order": "none"}, "notes_on_the_results": {"notes": ["The bands have a gap of 1.73 eV, against a gap of 1.71 eV without spin–orbit coupling.", "Within 0.3 eV of their bottom, the conduction bands have minima at a point near k = (0.08, 1, −0.15) (2 valleys). Here k is in the reciprocal axes of the conventional cell. Valleys with a barrier of under 15 meV between them count as one.", "The undoped values hang on the gap, and the coefficient above all on the assumption that electrons and holes have the same relaxation time. At 900 K the two sets disagree even in its sign, so the bands alone don't settle it. At 900 K they hold only for a perfect crystal, since a real one's defects can outnumber so few carriers. At 900 K the coefficient can be tens of μV/K off, since the sums count no state over 18 kT from the Fermi level. At 300 and 600 K the gap is too wide for the sums to give them.", "The highest power factor is sought among the dopings of 10¹⁷ to 10²¹ per cm³ that give the coefficient the carriers' own sign, and leave the Fermi level within 0.5 eV of the gap. At 900 K it is still rising at one of those limits."]}, "run_times": {"this_property": ["r²SCAN+SOC single point with band energies, 3 runs (8 atoms, 80 k-points): from 17 s (bands at 93 k-points) to 26 s (bands at 267 k-points) on 16 vCPUs (AMD EPYC), summing to 60 s.", "BoltzTraP2, band interpolation and Boltzmann transport (8 atoms, 7 bands, 618 irreducible k-points): 10 s on 4 vCPUs (AMD EPYC).", "BoltzTraP2, band interpolation and search for valleys (8 atoms, 7 bands, 618 irreducible k-points): 7 s on 4 vCPUs (AMD EPYC).", "Together these used 17 vCPU-minutes."]}}